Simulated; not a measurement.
{"film": "amorphous In–Zn oxide (In:Zn = 2:1)", "defect": "one or two trapped holes", "series": "Trapped holes in amorphous In–Zn oxide (In:Zn = 2:1), from site to site", "method": "Plane-wave PAW DFT in our DFT code, at the one k-point (¼, ¼, ¼) and at the film's own fixed lattice. r²SCAN found the structures, with the middle of a smooth cutoff at 330 eV in the searches and then at 540 eV. HSE06, DD-PBE0 and HISS are single points at those structures, at 510 eV. DD-PBE0 has 1/ε∞ = 0.246 of exact exchange, by the film's calculated ε∞, and HISS is a double range-separated hybrid. An even number of electrons was relaxed without spin, and then tested for a lower magnetic state in r²SCAN, but not in the hybrids. \"HSE06, relaxed\" is no single point, but has each structure converged again in HSE06. At each charge DFT relaxed starting structures about the site. Where a first round of those gave a form of the wanted sort, with an even number of electrons, a learned potential proposed more. The lowest form of that sort was taken, which needn't be the lowest in the cell. Where hops were searched, it then settled, step by step, into any lower minimum that it reaches with its charge kept, either over less than 0.2 eV or, if that minimum is no hop away, by a way no higher than its lowest hop. The film wasn't annealed about it. No atom comes or goes, and charge 0 is the perfect film. At +2 two O are bonded, as a peroxide. The first starts lay within about 3.5 Å of the chosen O, and were followed wherever they relaxed to. At +1 one hole is trapped, within 4.2 Å of the chosen O, and may lie on other atoms. A single hole counts as trapped if two atoms have at least 0.45 of its spin in r²SCAN, by Hirshfeld's moments. r²SCAN tends to spread a hole, and to distort the film too little about it. It may find none where a hybrid would, and the hybrids' single points may bind one too weakly. That, or a missed form, would make the correlation energy U too low. So a hole was also relaxed in HSE06 directly, with the metals pushed back from one O near the defect, and the spin set there. It began from r²SCAN's lowest minimum, or from the form with no hole, and r²SCAN's starts may include its result. In \"HSE06, relaxed\", levels and comparisons between sites take the lower of the two forms, unless that hole went over 4.2 Å away. Where it's over 0.1 eV the lower, those comparisons leave out the other methods' values that involve this charge, as a film's means always do. They leave out those values in every method where HSE06's hole didn't stay at the defect, and r²SCAN's lies over 0.2 eV above one that spread or went elsewhere. A formation energy has the Fermi level at the same method's conduction edge and has Kumagai and Oba's correction for a charge's images. A level (q/q′) is the Fermi level at which those charges' lowest forms tie. Unless they say otherwise, levels are counted from the same method's conduction edge in the perfect cell, with its atoms at rest, so a positive one is in the band. The valence edge is that cell's highest filled level, and a level under it means that the holes would rather be in the band. Two charges' forms may lie at different places, and what is calculated from both then includes the energy of that move. The edges are from a 2×2×2 mesh through Γ. Electrons that spread over more than a quarter of the atoms are the band's, and give no value. Atoms' charges and spins, lengths and harmonic wavenumbers are r²SCAN's, the last with all but the defect's own atoms held. A free energy adds the ideal gases, those atoms' modes and an O₂'s spin states, less the chosen O's three modes for each O of the film that those atoms include or replace, and no other change in the film's vibrations or edges. To see whether the glass itself had relaxed, each of r²SCAN's forms was undone and relaxed, which can miss a gain. A form one hop away wasn't, and may include one. It's the end of a hop that was recorded, and others may end lower. In, Ga and Zn count as bonded to O, F or N within 2.65, 2.35 and 2.5 Å, and to Cl within 0.35 more. Two anions are bonded within 2.1 Å, or 2.3 with Cl. A metal's count of O leaves out an added O₂. Its bond to O is broken or made if it passes that length by 0.15 Å on both sides. Coordinates are in Å from the middle of the defect's anions, or from the O that has most of a lone hole, as are a form's distances to the chosen site and to other forms. The film's change leaves out any atom that is added or taken out, with its bonds.", "film's_making": "The film is modelled by 8 cubic, periodic and stoichiometric cells of 168 atoms, with no surface and no hydrogen of their own. A learned potential cooled each from a melt, at 30 K/ps from 1,900 to 700 K, at no pressure. Most compositions were cooled more slowly, but those like this one then tend to crystallise. r²SCAN relaxed the cells to zero pressure, though a cube keeps a shear stress of about 1 GPa, and aged them: it put a vacancy (neutral, and +2) or a proton at each O, or a hydride beside each metal atom, relaxed, undid that and relaxed again, and kept any form that was over 0.04 eV lower with no O–O or metal–metal bond. A wider search can still find lower ones. A sputtered or ALD film isn't made so, and its structure may differ.", "known_errors": "At 30 sites of ten such defects in three compositions, r²SCAN's search was repeated with up to twice the starts and other random shakes. Of their 55 forms, 51 kept their energy within 0.05 eV. The other four differed by 0.3 to 0.5 eV (20 to 35% of r²SCAN's mean gap), two each way, so a search can miss a lower form. In cells four times as large, relaxed again in r²SCAN at the lower cutoff and with no new search, 55 formation energies moved by 0.13 eV, and 39 levels by 0.12 (root mean squares; both about 9% of that gap). Those of charged added O, of two holes and of two trapped electrons moved by up to 0.5. One lone hole spread further there. At the same structures, 16 r²SCAN levels differed in VASP by 0.04 eV, and 47 formation energies by 0.08 (root mean squares; 3 and 6% of that gap). From each method's conduction edge, 27 two-electron levels of added O, and of N, F or Cl in an O's place, lay on average 0.60 eV higher in r²SCAN than in the RPA with G₀W₀'s edge, and 0.42 higher in HSE06 (20 and 14% of G₀W₀'s gap). DD-PBE0's and HISS's differed from the RPA's by 2 and 4% of it (root mean squares).", "lab_check": "No energy or level of this defect in an amorphous film was compared with a measurement, so those and their trends with composition are unchecked. We found no sound measured energy of a peroxide of In, Ga or Zn. In crystals, the enthalpies of making Li₂O₂, SrO₂ and BaO₂ from their metals' oxides and O₂ were compared with measured ones, at 298 K and with r²SCAN's harmonic modes. HSE06's were too high by 0.29 eV for each added O (a root mean square; 49% of their size), which misses our bar of 0.2 eV, DD-PBE0's by 49%, HISS's by 41% and r²SCAN's by 27%. HSE06's changes between metals were off by 17% of the measured changes, within our bar of 50%. In crystalline β-Ga₂O₃ a spin resonance is put down to a hole that traps itself on one O, though that is disputed. r²SCAN's search found none there, which is a miss. HSE06's direct relaxation was added after that, and so doesn't count, but traps one, with its level 0.14 eV (3% of the gap) over the valence edge. HSE06's gap of amorphous InGaZnO₄ is 21% under measured ones, and DD-PBE0's and HISS's are 8 to 9% over.", "cell": {"atoms": "In48 Zn24 O96", "side_Å": 13.03, "film's_density_g/cm³": 6.48}, "site": "cell 3, site 135, an O that was chosen for having the largest share of its cell's highest filled level in r²SCAN", "that_O_in_the_perfect_film": {"its_metals_(and_how_many_O_each_has)": "Zn at 1.89 Å (4 O), Zn at 1.90 Å (4 O), Zn at 1.94 Å (5 O), Zn at 2.02 Å (5 O)", "Bader_charge_e": -1.28, "electron's_potential_energy_over_the_mean_at_O_eV": 0.29, "atoms_within_3.5_Å_of_it_xyz": "O 0.00 0.00 0.00; Zn 0.15 1.77 -0.63; Zn -1.71 -0.77 0.33; Zn 1.10 -1.40 -0.78; Zn 0.27 0.70 1.88; O 1.80 -1.81 1.11; O -0.19 2.62 1.17; O -1.54 -0.17 2.44; O 2.78 -0.17 -1.14; O -2.59 -0.63 -1.47; O -0.52 -2.69 -1.38; O 2.29 1.23 1.66; Zn -1.44 0.32 -2.72; O -0.70 2.12 -2.32; O 0.14 -0.69 -3.27; O -2.98 1.48 0.46; O 1.80 2.79 -0.91; O -2.07 -2.57 1.16"}, "cell's_gap_eV": {"r²SCAN": 0.89, "HSE06": 1.87, "DD-PBE0": 2.52, "HISS": 2.75, "HSE06, relaxed": 1.94}, "calculated_static_permittivity_in_the_correction": 14.2, "charges": [{"charge": "+2", "starting_structures": "60, of which 6 shared their charge with a band, or had no bond to hold it", "it_is": "a peroxide ion", "bonds": ["O–O at 1.511 Å"], "its_anions": [{"atom": "O", "its_metals_(and_how_many_O_each_has)": "Zn at 1.99 Å (4 O), Zn at 2.03 Å (4 O), Zn at 2.07 Å (4 O)", "Bader_charge_e": -0.75}, {"atom": "O", "its_metals_(and_how_many_O_each_has)": "In at 2.25 Å (6 O)", "Bader_charge_e": -0.65}], "from_the_chosen_site_Å": 2.93, "film's_change": {"furthest_move": "Zn by 1.31 Å", "move_over_0.5_Å": "3 Zn, 7 O and 2 In", "bonds_broken": "3 In–O and 3 Zn–O", "bonds_made": "3 In–O and 3 Zn–O"}, "atoms_within_3.5_Å_xyz": "O 0.21 -0.60 -0.41; O -0.21 0.60 0.41; Zn -1.46 -1.67 -0.51; Zn 1.34 -1.78 0.80; Zn 1.28 -0.29 -2.15; In -0.63 -0.03 2.53; O -1.73 -1.73 1.50; O 2.96 -0.83 0.41; O 1.24 -0.95 2.68; O 2.14 1.47 -1.81; Zn 3.13 0.94 -0.25; In 0.91 2.87 1.43; O -3.13 -0.98 -0.96", "its_own_atoms'_wavenumbers_cm⁻¹": [794, 476, 407, 330, 219, 189], "formation_energy_eV": {"r²SCAN": 1.95, "HSE06": 2.23, "DD-PBE0": 2.8, "HISS": 3.21, "HSE06, relaxed": 2.26}, "of_which_the_images'_correction_in_r²SCAN_eV": 0.33}, {"charge": "+1", "starting_structures": "12, of which 9 trapped their charge on other atoms and 2 spread the hole over many atoms", "atoms_with_at_least_0.1_of_the_hole's_spin": [{"atom": "O", "its_metals_(and_how_many_O_each_has)": "In at 2.12 Å (6 O), In at 2.15 Å (5 O)", "Bader_charge_e": -0.87, "spin": 0.62}, {"atom": "O", "its_metals_(and_how_many_O_each_has)": "Zn at 1.86 Å (4 O), Zn at 1.90 Å (4 O), Zn at 1.90 Å (4 O)", "Bader_charge_e": -1.11, "spin": 0.26, "from_the_first_Å": 2.47}], "from_the_chosen_site_Å": 3.6, "film's_change": {"furthest_move": "Zn by 1.23 Å", "move_over_0.5_Å": "3 Zn, 4 O and 2 In", "bonds_broken": "2 In–O and 3 Zn–O", "bonds_made": "2 In–O and 3 Zn–O"}, "atoms_within_3.5_Å_xyz": "O 0.00 0.00 0.00; In -0.35 -1.08 1.79; In 1.08 1.73 0.69; O 0.61 -1.90 -1.45; O -2.35 1.35 -0.66; O 0.17 1.20 2.62; O 0.34 2.69 -1.14; Zn 1.59 -2.72 -0.04; Zn -1.10 -2.63 -1.35; O 1.56 -1.96 1.92; O -1.40 -2.74 0.70; O 2.96 0.79 0.78; O -2.11 -0.18 2.54", "formation_energy_eV": {"r²SCAN": 1.37, "HSE06": 1.7, "DD-PBE0": 1.98, "HISS": 2.18, "HSE06, relaxed": 1.68}, "of_which_the_images'_correction_in_r²SCAN_eV": 0.07, "the_hole_as_it_relaxed_in_HSE06_directly,_with_that_method's_lengths_and_spins": {"atoms_with_at_least_0.1_of_the_hole's_spin": [{"atom": "O", "its_metals_(and_how_many_O_each_has)": "Zn at 2.02 Å (4 O), In at 2.23 Å (6 O), In at 2.35 Å (6 O)", "spin": 0.67}, {"atom": "O", "its_metals_(and_how_many_O_each_has)": "Zn at 1.93 Å (4 O), Zn at 1.93 Å (5 O), Zn at 1.95 Å (4 O), Zn at 2.06 Å (5 O)", "spin": 0.13, "from_the_first_Å": 2.56}, {"atom": "O", "its_metals_(and_how_many_O_each_has)": "Zn at 1.91 Å (4 O), In at 2.13 Å (6 O), In at 2.25 Å (6 O), In at 2.36 Å (6 O)", "spin": 0.11, "from_the_first_Å": 2.64}], "from_the_chosen_site_Å": 2.75, "from_the_other_charges'_forms_Å": {"+2": 5.4}, "film's_change": {"furthest_move": "Zn by 0.48 Å", "bonds_made": "1 Zn–O"}, "formation_energy_eV": {"HSE06, relaxed": 1.65}}}], "between_the_charges'_forms_in_r²SCAN_Å": {"+2 and +1": 1.3}, "levels_from_the_conduction_edge_eV": {"(+2/0)": {"r²SCAN": -0.98, "HSE06": -1.12, "DD-PBE0": -1.4, "HISS": -1.6, "HSE06, relaxed": -1.13}, "(+2/+1)": {"r²SCAN": -0.58, "HSE06": -0.53, "DD-PBE0": -0.82, "HISS": -1.02, "HSE06, relaxed": -0.61}, "(+1/0)": {"r²SCAN": -1.37, "HSE06": -1.7, "DD-PBE0": -1.98, "HISS": -2.18, "HSE06, relaxed": -1.65}}, "those_levels_over_the_valence_edge_eV": {"(+2/0)": {"r²SCAN": -0.09, "HSE06": 0.76, "DD-PBE0": 1.12, "HISS": 1.15, "HSE06, relaxed": 0.81}, "(+2/+1)": {"r²SCAN": 0.31, "HSE06": 1.34, "DD-PBE0": 1.7, "HISS": 1.73, "HSE06, relaxed": 1.33}, "(+1/0)": {"r²SCAN": -0.49, "HSE06": 0.18, "DD-PBE0": 0.54, "HISS": 0.57, "HSE06, relaxed": 0.29}}, "correlation_energy_U,_the_second_electron's_level_less_the_first's_eV": {"r²SCAN": -0.79, "HSE06": -1.16, "DD-PBE0": -1.16, "HISS": -1.16, "HSE06, relaxed": -1.05}, "notes": ["At charge +1, the film doesn't go back once the defect is undone, but in r²SCAN stays 0.27 eV over where it began.", "At charge +1, r²SCAN's search also reached a form that is 0.44 eV lower, but isn't counted, as it traps its charge on other atoms.", "At charge +1, r²SCAN's search also reached a form that is 0.40 eV lower, but isn't counted, as it spreads its hole over many atoms.", "In r²SCAN the level (+2/0) is under the valence edge, so that charge's holes would rather be in the band.", "In r²SCAN the level (+1/0) is under the valence edge, so that charge's holes would rather be in the band."], "note_on_the_runs": "A run of rough relaxations has up to four, with the time of all and the steps of the longest.", "run_times": ["rough r²SCAN relaxations of a search, in our DFT code, 37 runs (168 atoms): 55 to 2,309 s each on 4 vCPUs (AMD EPYC, Intel Xeon).", "relaxations with a learned potential, and not DFT (168 atoms): 6 s on one shared H100.", "r²SCAN relaxation and single point, in our DFT code, 5 runs (168 atoms): 217 to 710 s each on 8 vCPUs (AMD EPYC, Intel Xeon).", "single points in HSE06, DD-PBE0, HISS, with the search for lower states, in our DFT code, 2 runs (168 atoms): 41 to 107 s each on one H100.", "HSE06 relaxation and single point, in our DFT code, 3 runs (168 atoms): 24 to 77 s each on one H100.", "r²SCAN force constants by finite differences, in our DFT code, 2 runs (168 atoms): 198 to 443 s each on 8 vCPUs (AMD EPYC).", "single points in HSE06, DD-PBE0, HISS, with the search for lower states, in our DFT code (168 atoms): 38 s on one H200.", "HSE06 relaxation and single point, in our DFT code (168 atoms): 24 s on one H200.", "single points in r²SCAN, HSE06, DD-PBE0, HISS, with the search for lower states, in our DFT code (168 atoms): 136 s on one H200.", "single points in HSE06, with the search for lower states, in our DFT code (168 atoms): 44 s on one H200."]}